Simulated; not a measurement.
{"formula": "Tm2Mn2O7", "space_group": "Fd-3m", "property": "dielectric response", "method": {"name": "r²SCAN+U (U = 1.7 eV on Mn) finite displacements for the vibrations and the Born charges, by forces and Berry phases, and HSE06 perturbation theory for the electronic permittivity, at 0 K, in its magnetic order", "program": "our DFT code", "known_error": "In our tests of this method on magnetic insulators in which HSE06 gave a value, most of them with a U, the electronic permittivity was typically 5% from the measured one (12 crystals, whose mean errors reached 10%), and the static one typically 7% (15, many measured at room temperature, whose mean errors reached 21%), but no tested crystal had 4f in the core."}, "notes": ["Perturbation theory here doesn't take r²SCAN with spin, so the electronic permittivity is HSE06's, on the same structure.", "The indices and the reflectance, at normal incidence, hold well below the gap and above the vibrations, and the polarisability is by Clausius and Mossotti's relation.", "Tensors have x along a and y in the plane of a and b, and a Born tensor is that of the atom at its site's listed position, with a row for each direction of the field. An element's sites are numbered in the structure's order.", "The listed frequencies are harmonic, at Γ and transverse, with each degenerate set given once. Stability away from Γ wasn't calculated.", "The remaining notes are on the crystal's structure and ground state.", "Tm is calculated as trivalent, with its 4f electrons held in the core, so their moment and levels are left out. Its PAW file is pslibrary's, regenerated with an added f projector that was set by agreement with VASP.", "Tm's empty 4f level may really lie below the conduction band, and narrow the gap.", "In our tests on oxides, the gap in r²SCAN with a U missed measured ones by 0.5 eV on average, and was about as often too wide as too narrow.", "r²SCAN+U can choose the wrong magnetic order, or give one to a crystal that really has none."], "values": {"static_permittivity": 19.3, "electronic_permittivity": 6.08, "ionic_permittivity": 13.2, "refractive_index": 2.47, "principal_refractive_indices": [2.465, 2.465, 2.465], "birefringence": 0.0, "reflectance_below_the_gap": 0.179, "electronic_polarisability_Å3_per_formula_unit": 17.7, "static_permittivity_tensor": [[19.3, 0, 0], [0, 19.3, 0], [0, 0, 19.3]], "electronic_permittivity_tensor": [[6.08, 0, 0], [0, 6.08, 0], [0, 0, 6.08]], "born_charges_e": [{"site": "Tm", "mean": 3.86, "tensor": [[3.86, 0.03, 0.03], [0.03, 3.86, 0.03], [0.03, 0.03, 3.86]]}, {"site": "Mn", "mean": 4.73, "tensor": [[4.73, -0.33, -0.33], [-0.33, 4.73, -0.33], [-0.33, -0.33, 4.73]]}, {"site": "O1", "mean": -2.64}, {"site": "O2", "mean": -2.42, "tensor": [[-1.72, 0, 0], [0, -2.77, -1.31], [0, -1.31, -2.77]]}], "infrared_active_frequencies_cm-1": [127, 151, 298, 361, 451, 500, 572], "permittivity_that_each_adds": [5.4, 0.03, 0.84, 0.15, 4.76, 1.06, 0.96], "other_optical_frequencies_cm-1": [53, 99, 240, 265, 272, 283, 346, 355, 374, 392, 469, 498, 521, 527, 596, 616, 632, 728], "highest_polar_longitudinal_frequency_cm-1": 721}, "measured": ["The measured highest Raman-active phonon that isn't an LO mode is 597 cm⁻¹, by Raman scattering, on a powder (Karoblis et al., Inorganic Chemistry, 2023).", "A measured frequency includes anharmonicity, which a harmonic one leaves out, and a mode that the measurement doesn't see can lie higher.", "Measured: highest zone-centre phonon 597 cm⁻¹ (powder, Raman)."], "structure": {"origin_choice": 2, "cell": {"a": 9.812}, "sites": [["Tm", "16c", 0, 0, 0], ["Mn", "16d", 0.5, 0.5, 0.5], ["O", "8a", 0.125, 0.125, 0.125], ["O", "48f", 0.4194, 0.125, 0.125]], "relaxed_in": "r²SCAN+U (U = 1.7 eV on Mn)", "starting_structure": "a calculated one from the Materials Project"}, "ground_state": {"method": "r²SCAN+U", "program": "our DFT code", "energy_above_hull_meV_per_atom": 0, "magnetic_order_without_4f_moments": "ferromagnetic"}, "notes_on_the_results": {"notes": ["Of the 13.2 that the ions add to the mean permittivity, 5.40 comes from the vibration at 127 cm⁻¹ (kinetic energy 52% Tm, 30% Mn and 18% O), 4.76 from that at 451 cm⁻¹ (64% O and 31% Mn) and 1.06 from that at 500 cm⁻¹ (83% O and 15% Mn). The polar vibrations' mean frequency, weighted by what each adds and taken over inverse squares, is 187 cm⁻¹.", "The lowest optical vibration's kinetic energy is 100% Tm, and the highest one's 100% O.", "The structure's symmetry forbids piezoelectricity.", "For comparison, the crystal was relaxed again and calculated wholly in PBEsol, with a U of 3.9 eV on Mn. Its volume there is 0.4% smaller. Its gap on the k-mesh is then 1.21 eV. That gives a mean electronic permittivity of 7.52 and a static one of 19.8, with the lowest vibration at 55 cm⁻¹. That relaxation, and any run in PBEsol with phonons or Berry phases, count in this record's times, but not in its values."]}, "run_times": {"this_property": ["Our DFT code, r²SCAN+U finite-difference Γ-point phonons with their ground state (22 atoms, 4×4×4 k-mesh, spin-polarised): 70 s on 16 vCPUs (AMD EPYC).", "Our DFT code, r²SCAN+U single point with Berry-phase polarisation (22 atoms, 5×5×5 k-mesh, spin-polarised): 22 s on 4 vCPUs (Intel Xeon).", "Our DFT code, r²SCAN+U single point with Berry-phase polarisation, 6 runs (22 atoms, 5×5×5 k-mesh, spin-polarised): 14 to 87 s each on 16 vCPUs, summing to 3.7 min.", "Our DFT code, HSE06 single point (22 atoms, 3×3×3 k-mesh, spin-polarised): 1.7 min on 16 vCPUs (Intel Xeon).", "Our DFT code, HSE06 DFPT permittivity and Born charges with their ground state (22 atoms, 3×3×3 k-mesh, 6×6×6 k-mesh for the field's response in a reduced basis, 2×2×2 k-mesh for the exact exchange in that response, spin-polarised): 12 min on 32 vCPUs (Intel Xeon).", "Our DFT code, PBEsol+U single point, 2 runs (22 atoms, spin-polarised): 19 s (4×4×4 k-mesh) and 26 s (6×6×6 k-mesh) on 4 vCPUs (AMD EPYC).", "Our DFT code, PBEsol+U relaxation (22 atoms, 4×4×4 k-mesh, spin-polarised, 5 steps): 41 s on 4 vCPUs (AMD EPYC).", "Our DFT code, PBEsol+U single point with band energies (22 atoms, 6×6×6 k-mesh, bands at 20 k-points, spin-polarised): 14 s on 16 vCPUs (AMD EPYC).", "Our DFT code, PBEsol+U single point with band energies (22 atoms, 6×6×6 k-mesh, bands at 5 k-points, spin-polarised): 28 s on 4 vCPUs (AMD EPYC).", "Our DFT code, PBEsol+U DFPT Γ-point phonons, permittivity and Born charges with their ground state (22 atoms, 5×5×5 k-mesh, 6×6×6 k-mesh for the field's response in a reduced basis, spin-polarised): 6.0 min on 16 vCPUs (AMD EPYC).", "Together these used 10 vCPU-hours."]}}